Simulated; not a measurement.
{"material": "amorphous Si₆₀Ca₄₀ oxide", "nominal_atomic_percent": {"Ca": 15.38, "O": 61.54, "Si": 23.08}, "how_its_cells_were_made": "The learned potential PET-MAD-S 1.6 cooled 6 melts of about 100 atoms (starting temperature 3500 to 4300 K) at 76 to 94 K/ps, with its pressure corrected to DFT's, to 45% of their starting temperature, and then to 300 K in a few ps. VASP, in r²SCAN+rVV10 without spin, then relaxed each glass's atoms and volume at 0 K. Springs kept the hot anions from pairing. So fast a quench leaves more disorder than a real glass has, and the composition may really crystallise or unmix.", "cell": "Number 5 of 6. One cell's values scatter about the glass's.", "atoms_in_the_cell": {"Ca": 16, "O": 62, "Si": 23}, "structure": {"method": "A learned potential's quench, last relaxed in r²SCAN+rVV10 by our DFT code.", "cubic_cell_side_angstrom": 11.176, "positions_angstrom": {"Ca": [[3.51, 9.34, 1.73], [8.68, 1.94, 4.88], [3.67, 5.67, 5.77], [0.47, 8.04, 6.67], [0.78, 4.4, 3.68], [3.21, 7.98, 9.62], [6.04, 7.02, 0.98], [8.74, 8.26, 9.53], [6.63, 7.51, 5.1], [6.16, 2.56, 8.37], [0.19, 3.2, 6.92], [2.69, 0.31, 9.92], [10.39, 1.6, 9.52], [5.74, 0.25, 2.54], [0.68, 10.89, 4.37], [9.67, 7.92, 2.63]], "O": [[4.69, 9.84, 3.74], [10.16, 6.11, 10.2], [6.97, 9.84, 6.0], [5.77, 5.3, 5.23], [0.4, 11.06, 10.03], [3.98, 0.24, 0.84], [3.15, 4.51, 3.87], [9.97, 6.02, 3.69], [9.95, 1.54, 0.68], [7.24, 6.84, 7.95], [8.25, 10.86, 1.5], [7.92, 4.15, 4.05], [3.07, 9.93, 8.29], [10.39, 3.66, 2.28], [10.13, 3.92, 5.29], [8.25, 8.19, 0.73], [1.26, 6.59, 2.48], [9.75, 7.3, 7.69], [8.95, 4.8, 8.35], [1.49, 6.48, 5.19], [8.99, 10.46, 8.25], [2.83, 8.17, 3.62], [2.01, 9.38, 11.17], [7.51, 5.84, 10.27], [10.72, 10.13, 1.17], [9.01, 3.81, 10.98], [1.24, 7.07, 8.62], [2.77, 3.56, 7.1], [2.17, 2.04, 0.54], [2.48, 0.91, 6.67], [0.26, 8.58, 4.06], [8.46, 5.91, 5.85], [6.32, 10.89, 8.35], [1.41, 6.57, 11.08], [2.68, 4.07, 9.91], [7.35, 0.33, 3.98], [5.99, 9.44, 1.21], [5.61, 3.64, 3.15], [0.26, 3.53, 10.98], [7.98, 1.49, 9.46], [3.65, 7.01, 1.11], [10.12, 0.64, 3.2], [4.69, 10.96, 6.37], [5.7, 4.72, 8.54], [7.64, 10.08, 10.33], [5.32, 7.14, 9.81], [4.14, 2.45, 5.12], [6.64, 6.21, 2.96], [10.89, 8.47, 10.34], [0.16, 10.21, 6.86], [3.76, 2.09, 2.61], [6.9, 1.4, 6.5], [2.28, 4.58, 1.26], [8.18, 8.86, 3.96], [2.62, 9.72, 5.62], [9.28, 10.82, 5.53], [4.48, 7.84, 5.65], [1.3, 2.27, 8.78], [1.99, 0.1, 2.54], [4.0, 1.99, 8.9], [10.08, 1.44, 7.18], [1.39, 2.56, 5.08]], "Si": [[3.2, 10.63, 6.87], [2.75, 2.96, 8.68], [0.35, 7.0, 9.95], [6.24, 11.14, 6.72], [9.98, 11.01, 7.0], [6.44, 4.88, 3.84], [9.8, 0.25, 1.71], [1.39, 7.45, 3.9], [2.74, 2.32, 5.91], [2.9, 1.09, 1.69], [7.5, 9.62, 0.73], [4.11, 3.27, 3.67], [7.73, 11.15, 9.1], [2.27, 6.22, 1.24], [8.66, 6.18, 7.41], [0.46, 9.81, 11.0], [7.96, 10.24, 4.72], [3.8, 8.94, 4.71], [9.19, 5.03, 4.63], [1.87, 3.56, 0.06], [8.93, 5.07, 10.0], [10.18, 3.18, 0.83], [6.26, 6.07, 9.09]]}}, "density": {"method": "The volume that VASP's r²SCAN+rVV10 gave after the learned potential's quench.", "known_error": "It was 4% from the measured density (root mean square) in 45 oxide glasses and dense films.", "g_per_cm3": 2.71}, "thermal_conductivity": {"method": "Calculated by the harmonic theory of Allen and Feldman, in r²SCAN+rVV10 without spin, by our plane-wave PAW DFT code. That relaxed the cell's atoms again at its volume, to 0.003 eV/Å, and found its force constants by perturbation theory, at 500 eV and Γ. They were interpolated to 4×4×4 wavevectors, with the long-ranged forces of the Born charges. A mode's diffusivity sums its couplings to the others by the heat flux, and we gave that sum's delta function a Gaussian's standard deviation of 1.2 meV, which is four spacings of the lower half of the modes. The modes have Bose–Einstein statistics, and the structure is frozen at every temperature. Anharmonicity, the long free paths of sound waves, any electrons' heat and a film's interfaces are left out.", "known_error": "It usually reads low, and it failed its check on films. For about 55 bulk oxide glasses at room temperature, it gave a median 0.8 of the measured value, and 0.65 to 1.1 for eight in ten. About a quarter of those were measured as diffusivities, which we multiplied by our own heat capacities. For 19 oxide and nitride films the median was 0.8 too, but that range was 0.5 to 1.6, and it predicted the changes between one laboratory's films no better than assuming none. In–Zn and In–Ga–Zn oxides read 0.45 to 0.75, and no oxide of Hf or Zr could be checked. Other temperatures are nearly unchecked, and the cold values can be much lower still, as Si₃N₄'s was at 100 K.", "at_300_k_w_per_m_k": 0.758, "along_x_y_and_z_at_300_k_w_per_m_k": [0.716, 0.74, 0.817], "by_temperature_w_per_m_k": {"100 K": 0.411, "150 K": 0.554, "200 K": 0.647, "250 K": 0.711, "300 K": 0.758, "400 K": 0.821, "500 K": 0.86, "600 K": 0.885}}, "dielectric_response": {"method": "Perturbation theory in r²SCAN+rVV10 by our DFT code, on a shifted 2×2×2 mesh, with the ions' part from the harmonic modes at Γ. One soft mode can dominate that part in a cell.", "known_error": "These weren't themselves checked against measurements. In 356 oxide cells both constants were a median 2% above those of a method in VASP, whose static constant erred by about 25% against measured oxides. That one was 1.6 to 1.8 times too high for five of nine films with much La or Zr, and only 0.4 to 0.6 of the four highest measured constants, those of Nb₂O₅, SrTa₂O₆, LaLuO₃ and a bismuth borate.", "electronic_dielectric_constant": 2.58, "static_dielectric_constant": 7.34, "mean_born_charges_e": {"Ca": 2.35, "O": -1.75, "Si": 3.08}}, "run_times": ["r²SCAN+rVV10 relaxation, perturbation theory with a field and Allen–Feldman sums in our DFT code (101 atoms): 484 s on 16 vCPUs (AMD EPYC)."]}